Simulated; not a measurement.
{"formula": "AlAsO4", "space_group": "I-4", "property": "band gap under pressure", "method": {"name": "r²SCAN, from cells of slightly less and more volume with the shape and atoms relaxed, at 0 K", "program": "dft", "known_error": "In our tests of r²SCAN on nine mostly stiff crystals without moments, the gap's dE/d ln V was on average 1.0 eV from the measured one and its dE/dP 7 meV per GPa, though a soft crystal's error per GPa can be many times that."}, "notes": ["The remaining notes are on the crystal's structure and ground state.", "A real form can lie above another if it is made at high pressure or temperature. DFT can also misrank two forms, as r²SCAN puts rutile above anatase, and hcp Co above bcc.", "The gap in r²SCAN is typically 20 to 30% too narrow, by our tests."], "caution": "Some of these results are doubtful; see the notes after them.", "structure": {"cell": {"a": 5.088, "c": 7.556}, "sites": [["Al", "2a", 0, 0, 0], ["As", "2c", 0, 0.5, 0.25], ["O", "8g", 0.1268, 0.2587, 0.126]], "relaxed_in": "r²SCAN", "starting_structure": "a calculated one from the Materials Project"}, "values": {"gap_slope_with_pressure_meV_per_GPa": null, "gap_slope_with_log_volume_eV": null, "least_direct_gap_slope_with_log_volume_eV": -2.3, "hydrostatic_bulk_modulus_GPa": 22.2}, "measured": ["Measured on AlAsO4 (trigonal, P3121): bulk modulus 36 GPa.", "Measured on AlAsO4 (low-quartz type, P3121): bulk modulus 36 GPa (single crystal, single-crystal X-ray diffraction in diamond-anvil cell)."], "ground_state": {"method": "r²SCAN", "program": "dft", "energy_above_hull_meV_per_atom": 13, "band_gap_eV": 5.37, "magnetic_order": "none"}, "notes_on_the_results": {"notes": ["With 2% less and more volume (steps of 0.02 in ln V), and the shape and atoms relaxed, the pressure changes by +0.45 and −0.44 GPa, which is a bulk modulus of 22.2 GPa. Each 1% of volume changes a by 0.44% and c by 0.12%.", "The r²SCAN gap changes by +37 meV when squeezed and by −47 meV when stretched. Those make no single slope, as the top of the valence bands moves to another k-point when squeezed. The squeezed side alone gives a dE/d ln V of −1.83 eV and the stretched side −2.34, and neither counts as a result.", "The least direct gap changes by +45 meV when squeezed and by −47 meV when stretched, so its dE/d ln V is −2.30 eV and its dE/dP is 104.0 meV per GPa.", "The remaining notes are on the crystal's structure and ground state.", "The crystal lies 13 meV per atom above another structure of this formula, a measured one (COD 9008401) in space group P3_221."]}, "run_times": {"this_property": ["r²SCAN relaxation in a fixed cell, 5 runs (6 atoms, 432 k-points): from 13 s (1 step) to 31 s (4 steps) on 4 vCPUs (AMD EPYC), summing to 1.9 min.", "r²SCAN single point with band energies, 3 runs (6 atoms, 5×5×5 k-mesh, bands at 41 k-points): 10 to 11 s each on 4 vCPUs (AMD EPYC), summing to 32 s.", "Together these used 9.7 vCPU-minutes."]}}